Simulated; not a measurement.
{"formula": "Ag3NiBr2F6", "space_group": "C2/m", "property": "orbital make-up of the electronic states", "method": {"name": "r²SCAN+U (U = 2.4 eV on Ni), with Löwdin's projections of the states", "program": "our DFT code", "known_error": "In our tests on eleven compounds of Cr to Ni, VASP's U, which acts on other orbitals than our DFT code's, gave the d states 1 to 9 points more of the valence edge, in one made the lowest empty state another band's, and moved the d states' centre up by up to 0.4 eV and the anion's p down by up to 0.6 in the five where those were compared, while another choice of orbitals often changes a share by 10 to 60% of itself."}, "notes": ["Our DFT code projects the states on free atoms' orbitals, made orthogonal by Löwdin's method, and our own script averages over energy, so counts and shares are approximate.", "A shell's centre is the mean energy of the middle 80% of its filled states, over all its element's atoms, and its marks are the means around their 10% and 90% points. Its count includes its share of the bonds, so a formally empty shell has one too.", "What a shell has below the lowest energy that is counted, as in the 2s bands of N, O and F, is left out, so its count can be short.", "Energies are from the Fermi level, and states are counted down to −12 eV. A shell may have gaps between its marks, so its centre is a mean and needn't be a level. Weight in a distant band can pull a mark far out, and the centre too.", "The U lowers the filled states of the shell that it acts on and raises the empty ones, so these figures depend on its size.", "Densities of states are of both spins, and are converged to about 5%, except beside narrow peaks and in dips. Those at the Fermi level are averaged over about 0.1 eV, so beside a steep edge they take in its tail.", "The rest of the states lies in shells that aren't named, such as most elements' outer s, or in no orbital, as between the atoms. Most metals' empty p shells aren't projected on, so their neighbours' counts and shares take in part of that weight.", "These states are calculated without spin–orbit coupling, which would split Br 4p.", "The remaining notes are on the crystal's structure and ground state.", "r²SCAN+U can choose the wrong magnetic order, or give one to a crystal that really has none."], "caution": "The crystal's structure or ground state is in some doubt; see the notes after the results.", "values": {"filled_shells": {"Ag 4d": {"electrons_per_atom": 9.6, "centre_eV": -2.9, "lower_mark_eV": -5.0, "upper_mark_eV": -1.2}, "Ni 3d": {"electrons_per_atom": 7.9, "centre_eV": -3.91, "lower_mark_eV": -6.1, "upper_mark_eV": -1.8}, "Br 4p": {"electrons_per_atom": 5.2, "centre_eV": -2.74, "lower_mark_eV": -5.2, "upper_mark_eV": -0.7}, "F 2p": {"electrons_per_atom": 5.6, "centre_eV": -3.72, "lower_mark_eV": -5.7, "upper_mark_eV": -1.7}}, "states_at_the_fermi_level_per_eV_per_atom": 0.19, "mean_states_per_eV_per_atom_in_ranges_from_the_fermi_level": {"−1.5 to 0 eV": 0.52, "−0.3 to 0 eV": 0.26, "0 to 0.3 eV": 0.5, "0 to 1.5 eV": 0.17}, "shares_at_the_fermi_level_percent": {"Ag 4d": 40, "Br 4p": 33, "F 2p": 21, "Ni 3d": 3, "the rest": 3}, "states_at_the_fermi_level_per_eV_per_atom_of_its_element": {"Ag 4d": 0.31, "Ni 3d": 0.079, "Br 4p": 0.38, "F 2p": 0.08}}, "structure": {"cell": {"a": 11.904, "b": 6.303, "c": 5.314, "beta": 96.06}, "sites": [["Ag", "2a", 0, 0, 0], ["Ag", "4f", 0.25, 0.25, 0.5], ["Ni", "2d", 0, 0.5, 0.5], ["Br", "4i", 0.1975, 0, 0.851], ["F", "4i", 0.3799, 0, 0.2704], ["F", "8j", 0.0764, 0.2755, 0.3255]], "relaxed_in": "r²SCAN+U (U = 2.4 eV on Ni)", "starting_structure": "a calculated one from the Alexandria database"}, "ground_state": {"method": "r²SCAN+U", "program": "our DFT code", "energy_above_hull_meV_per_atom": 113, "magnetic_order": "antiferromagnetic"}, "notes_on_the_results": {"notes": ["Within 1.5 eV of the Fermi level the density of states, per eV and atom and averaged over about 0.1 eV, is highest (1.25) at the lower end of that range. Within 1.5 eV of the Fermi level it is lowest (0.000) at +1.40 eV.", "The remaining notes are on the crystal's structure and ground state.", "The electrons with a U may settle in several states, and this is the lowest that a search found in this cell.", "The crystal comes out as a metal with its U, which suits insulators: a U favours moments, and an order of charges or orbitals that would open a gap can be missed."]}, "run_times": {"this_property": ["Our DFT code, r²SCAN+U single point with density of states (24 atoms, 196 k-points, 1,008-point k-mesh for the density of states, spin-polarised): 3.0 min on 16 vCPUs (Intel Xeon)."]}}